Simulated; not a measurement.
{"formula": "C22H30O6S2", "space_group": "P-1", "property": "band gap", "method": {"name": "HSE06, without phonons or spin–orbit coupling, but for the values that name the coupling", "program": "dft", "known_error": ""}, "notes": ["Coordinates of k are in the reciprocal axes of the conventional cell."], "values": {"band_gap_eV": 2.71, "gap_type": "indirect", "valence_top_at": "zone-boundary point k = (0, 0.5, 0)", "conduction_bottom_at": "zone-boundary point k = (0.5, 0.5, 0.5)", "least_direct_gap_eV": 2.78, "least_direct_gap_at": "zone-boundary point k = (0, 0.5, 0.5)", "band_gap_with_spin_orbit_eV": 2.71}, "structure": {"cell": {"a": 5.565, "b": 10.116, "c": 10.813, "alpha": 62.08, "beta": 85.21, "gamma": 77.13}, "sites": [["C", "2i", 0.0014, 0.188, 0.4754], ["C", "2i", 0.0676, 0.3624, 0.9942], ["C", "2i", 0.0619, 0.6945, 0.4702], ["C", "2i", 0.1386, 0.6093, 0.9315], ["C", "2i", 0.1546, 0.8629, 0.8707], ["C", "2i", 0.2129, 0.4712, 0.9235], ["C", "2i", 0.226, 0.2053, 0.383], ["C", "2i", 0.2627, 0.7372, 0.8598], ["C", "2i", 0.2731, 0.7227, 0.3684], ["C", "2i", 0.3455, 0.6042, 0.3153], ["C", "2i", 0.4683, 0.3494, 0.7985], ["H", "2i", 0.0325, 0.073, 0.5646], ["H", "2i", 0.101, 0.3023, 0.5827], ["H", "2i", 0.1072, 0.579, 0.5587], ["H", "2i", 0.1588, 0.8031, 0.5828], ["H", "2i", 0.2013, 0.3206, 0.2947], ["H", "2i", 0.1823, 0.5941, 0.2733], ["H", "2i", 0.2123, 0.9699, 0.8343], ["H", "2i", 0.2211, 0.8361, 0.2791], ["H", "2i", 0.2609, 0.1236, 0.3408], ["H", "2i", 0.2974, 0.3447, 0.759], ["H", "2i", 0.3912, 0.1867, 0.4421], ["H", "2i", 0.4306, 0.7277, 0.8039], ["H", "2i", 0.4221, 0.4913, 0.4006], ["H", "2i", 0.4341, 0.7261, 0.4182], ["H", "2i", 0.4582, 0.7625, 0.1142], ["O", "2i", 0.0664, 0.1582, 0.8996], ["O", "2i", 0.3321, 0.0774, 0.1053], ["O", "2i", 0.4135, 0.4631, 0.8476], ["S", "2i", 0.1068, 0.1675, 0.0253]], "relaxed_in": "r²SCAN+rVV10", "starting_structure": "a measured one from the Crystallography Open Database"}, "ground_state": {"method": "r²SCAN+rVV10", "program": "dft", "energy_above_hull_meV_per_atom": 197, "band_gap_eV": 2.0, "magnetic_order": "none"}, "notes_on_the_results": {"notes": ["Spin–orbit coupling doesn't change the gap in r²SCAN on this structure, and so is taken not to change HSE06's.", "The remaining notes are on the crystal's structure and ground state.", "Its volume ends 7% smaller than in the measured structure from which it began. The calculation leaves out thermal and zero-point expansion."]}, "run_times": {"this_property": ["HSE06 single point with band energies (60 atoms, 24 k-points, bands at 4 k-points): 27 s on 32 vCPUs (Intel Xeon).", "r²SCAN single point, 2 runs (60 atoms): 8 s (24 k-points) and 19 s (96 k-points) on 16 vCPUs (AMD EPYC).", "r²SCAN single point with band energies, 2 runs (60 atoms, 24 k-points): 10 s (bands at 39 k-points) and 21 s (bands at 81 k-points) on 16 vCPUs (AMD EPYC).", "r²SCAN+SOC single point with band energies (60 atoms, 24 k-points, with a search for the band edges over many further k-points): 18 s on 16 vCPUs (AMD EPYC).", "Together these used 35 vCPU-minutes.", "Of these, the runs added for a study of the band edges with spin–orbit coupling (methods run: r²SCAN, r²SCAN+SOC) used 20 vCPU-minutes.", "A calculation may also rest on runs that weren't added for it."]}}